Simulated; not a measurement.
{"formula": "Li3Rh2Ga3", "space_group": "R3m", "property": "relaxed structure and formation energy", "method": {"name": "r²SCAN", "program": "dft", "known_error": "On alloys and other crystals with few anions or none in our tests, it missed measured formation enthalpies by 0.05 eV per atom and volumes by 1.5% on average. Its competing phases and elements may have used any of our builds. Put on one zero, their energies agreed within 0.13 meV per atom in nine of ten, but about one magnetic run in fifty ended in another state."}, "notes": ["A learned potential took the relaxation's first steps, and DFT finished it. No distortion of lower symmetry was looked for, except any that an order of spins or orbitals brings, so the crystal may be unstable against one.", "The hull is built from a list of measured and predicted phases of these elements, in the same method. Most of those were relaxed by a learned potential and then loosely by DFT, which in a few left the potential's cell as it was.", "In our tests the cohesive energies of 22 transition metals missed by 0.4 eV per atom on average, and a compound carries its elements' errors in proportion.", "The states at the Fermi level are averaged over about 0.1 eV.", "A label such as Li1 counts that element's sites, in the structure's order.", "The formation energy is relative to bcc Li, fcc Rh and α-Ga.", "Our list of phases has no other structure of this formula, so none was compared."], "structure": {"cell": {"a": 4.231, "c": 20.81}, "sites": [["Li", "3a", 0, 0, 0], ["Li", "3a", 0, 0, 0.1289], ["Li", "3a", 0, 0, 0.5001], ["Rh", "3a", 0, 0, 0.2559], ["Rh", "3a", 0, 0, 0.7451], ["Ga", "3a", 0, 0, 0.3799], ["Ga", "3a", 0, 0, 0.6223], ["Ga", "3a", 0, 0, 0.8706]], "relaxed_in": "r²SCAN", "before_relaxation": {"source": "a calculated one from the Alexandria database", "space_group": "R3m", "cell": {"a": 4.273, "c": 20.973}, "sites": [["Li", "3a", 0, 0, 0], ["Li", "3a", 0, 0, 0.1284], ["Li", "3a", 0, 0, 0.5001], ["Rh", "3a", 0, 0, 0.2555], ["Rh", "3a", 0, 0, 0.7454], ["Ga", "3a", 0, 0, 0.3803], ["Ga", "3a", 0, 0, 0.6222], ["Ga", "3a", 0, 0, 0.8704]]}}, "values": {"formation_energy_eV_per_atom": -0.566, "energy_above_hull_meV_per_atom": 0, "cohesive_energy_eV_per_atom": 3.58, "band_gap_eV": 0.0, "states_at_fermi_level_per_eV_per_atom": 0.34, "unenhanced_sommerfeld_coefficient_mJ_per_K2_per_mol_of_atoms": 0.8, "density_g_per_cm3": 6.73, "volume_Å3_per_atom": 13.44, "magnetic_order": "none", "dimensions_of_bonding": 3, "is_polar": true, "nearest_neighbours_Å": {"Li–Ga": 2.5, "Rh–Ga": 2.53, "Li–Li": 2.57}, "neighbours": {"Li1": "7 Ga (3 at 2.61, 3 at 2.63 and 1 at 2.69 Å), 1 Li at 2.68 Å and 6 Rh (3 at 2.93 and 3 at 2.94 Å)", "Li2": "4 Li (3 at 2.57 and 1 at 2.68 Å), 4 Rh (1 at 2.64 and 3 at 2.66 Å) and 6 Ga (3 at 2.90 and 3 at 2.98 Å)", "Li3": "5 Ga (1 at 2.50, 1 at 2.54 and 3 at 2.56 Å) and 3 Li at 2.57 Å", "Rh1": "7 Ga (3 at 2.54, 1 at 2.58 and 3 at 2.67 Å) and 4 Li (1 at 2.64 and 3 at 2.93 Å)", "Rh2": "5 Ga (3 at 2.53, 1 at 2.56 and 1 at 2.61 Å) and 6 Li (3 at 2.66 and 3 at 2.94 Å)", "Ga1": "7 Li (1 at 2.50, 3 at 2.63 and 3 at 2.98 Å) and 4 Rh (3 at 2.53 and 1 at 2.58 Å)", "Ga2": "4 Rh (3 at 2.54 and 1 at 2.56 Å), 4 Li (1 at 2.54 and 3 at 2.61 Å) and 6 Ga (3 at 3.02 and 3 at 3.09 Å)", "Ga3": "7 Li (3 at 2.56, 1 at 2.69 and 3 at 2.90 Å), 4 Rh (1 at 2.61 and 3 at 2.67 Å) and 3 Ga at 3.02 Å"}, "lowest_mixture_of_other_formulas": [{"formula": "Li2RhGa2", "space_group": "R-3m", "share_of_atoms": 0.682, "formation_energy_eV_per_atom": -0.544, "structure_is_from": "Alexandria"}, {"formula": "Li2RhGa", "space_group": "F-43m", "share_of_atoms": 0.182, "formation_energy_eV_per_atom": -0.491, "structure_is_from": "the Materials Project"}, {"formula": "LiRh6Ga5", "space_group": "Immm", "share_of_atoms": 0.136, "formation_energy_eV_per_atom": -0.759, "structure_is_from": "Alexandria"}], "energy_above_that_mixture_meV_per_atom": -2}, "notes_on_the_results": {"notes": ["The relaxed crystal is itself among the listed phases, one from Alexandria.", "No lower state came from starting with parallel or opposed spins."]}, "run_times": {"relaxation_and_ground_state": ["The learned potential PET-MAD, first guess at the structure, which DFT may not use (8 atoms): 15 s on 4 vCPUs (Intel Xeon).", "r²SCAN single point, 10 runs: from 8 s (8 atoms, 338 k-points, light settings) to 59 s (16 atoms, 196 k-points, spin-polarised, light settings) on 4 vCPUs (Intel Xeon), summing to 3.4 min.", "r²SCAN single point (8 atoms, 864 k-points): 2 s on one H100 GPU.", "r²SCAN relaxation, 2 runs (8 atoms): 18 s (392 k-points, 6 steps) and 30 s (864 k-points, 4 steps) on 4 vCPUs (Intel Xeon 6975P-C).", "r²SCAN single point with band energies (8 atoms, 500 k-points, bands at 213 k-points): 5 s on 16 vCPUs (AMD EPYC).", "Together these used 19 vCPU-minutes and 2 s of an H100."]}}